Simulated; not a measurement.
{"property": "capture of carriers at a defect's level", "host": "4H-SiC", "formula": "SiC", "space_group": "P6_3mc", "defect": "B on a site of C next to Ga on a site of Si", "symbol": "B_C–Ga_Si", "level": "(0/-1)", "lies_on": "the hexagonal site of Si and the quasi-cubic site of C", "series": ["Capture at the levels of B_C–Ga_Si in 4H-SiC", "Capture at the (0/-1) level of B_C in 4H-SiC, alone and with a neighbouring defect", "Capture at the (0/-1) level of Ga_Si in 4H-SiC, alone and with a neighbouring defect"], "method": "Every value is calculated by DFT, and not measured, in our plane-wave PAW DFT code. Each is under its method's name: the screened hybrid HSE06; DD-r²SCAN, which is r²SCAN with a share of 1/ε∞ = 0.151 of unscreened exact exchange; the middle-range hybrid HISS; or plain r²SCAN, whose gap is too narrow. The cell has 160 sites, on r²SCAN's lattice, with a shifted 2×2×2 k-mesh and smooth cutoffs centred on 390 eV (HSE06, DD-r²SCAN, HISS and r²SCAN). Each charge's start came from a search of many sites, shapes and spins in r²SCAN and HSE06, on an earlier build. HSE06 relaxed those starts. To find two states that a downhill path joins, one charge's structure is then given the other charge and relaxed. Each method relaxed both states at those spins, and followed each along the line through the minima, with closed shells kept unpolarised. Lower electronic states were searched for at both minima's structures, and not at the other points. The points take a looser SCF tolerance than the default, which moved a test's energy by under 0.2 meV. Where the carrier leaves its orbital on the defect, the difference of the two curves is extended as a straight line. Levels have Kumagai and Oba's correction (Phys. Rev. B 89, 195205), and count from that method's own band edges. The ions beyond the cell are added, as a second vibration that a point charge displaces, to the relaxation energies, Huang–Rhys factors, light, barriers and cross-sections. Cross-sections follow Alkauskas, Yan and Van de Walle (Phys. Rev. B 90, 075202), on each method's anharmonic curves. All take HSE06's electron–phonon coupling with the bands within 26 meV of the edge, uncorrected for the cell's charge, and a point charge's Sommerfeld factor at HSE06's harmonic mean mass. That analysis is by our own code. There is no spin–orbit coupling, dispersion term, vibrational entropy or narrowing of the gap by vibrations.", "lab_check": {"result": "This kind missed most of the marks that were set before it was compared with measurements. Only its levels passed. The figures are HSE06's, mostly for Si, Ge and GaN, and no gate oxide or silicon nitride was checked.", "levels": "Passed in HSE06 and DD-r²SCAN, and missed in the other two. 55 of 57 were found, and missed by 0.13 eV on average (10% of the gap), and by up to 0.67. DD-r²SCAN's missed by 0.13, HISS's by 0.18 and r²SCAN's by 0.28. Differences within a host missed by 0.14 eV, which is 90% of their mean size, though those over 0.2 eV had the right sign in 93% of pairs. The only three in oxides (Ga₂O₃ and ZnO) were all about 0.4 eV too shallow (34 to 71% of their depth). HSE06's gaps of GaN and AlN are 8% too narrow, and the other hybrids' 5 to 16% too wide. Oxides' gaps may be further off.", "relaxation_energies": "Missed. 20 were too large by 0.17 eV on average (53% of the measured mean), as an offset and not a factor, and the other hybrids' were larger still. In GaN about 0.07 eV of that comes from how the measured ones are defined. Changes within a host were good to 28%, and those over 0.1 eV had the right sign in 96% of pairs. Ten phonon energies were 37% too low, largely as they leave out the ions beyond the cell.", "light": "Missed. All 16 energies were too low, by 0.45 eV on average (17%; DD-r²SCAN's missed by 12% and HISS's by 11%) and by up to 1.3 in ZnO, though changes over 0.2 eV within a host all had the right sign. Ten widths in GaN were within 11% on average, but their order was unreliable.", "cross_sections": "Missed badly. 30 of 44 got a value. The 16 that release under three times their relaxation energy were off by a median factor of 10, and by up to 10⁵. The other 14 were off by a median factor of about 6,000, and by up to 10¹⁰ or more, nearly all too low, as were all 7 at attractive centres.", "barriers": "Missed. The cross-sections' own had a value for only 11, which missed by 0.02 eV on average, or as much as their size. Of the 16 classical barriers on the curves, 8 were under 0.1 eV, and the rest were 0.12 to 2.3 eV. So a high barrier or a small cross-section here doesn't show that the real capture is slow."}, "known_error": "A random sample, of 69 levels of 25 defects, was repeated in HSE06 in a cell about twice as large, at one k-point. In gaps over 2 eV the levels moved by 0.3% of the gap on average, the relaxation energies by 1.5% of their mean and the barriers by 5% of theirs. In narrower gaps those were 1.3%, 7% and 27%, the last mostly in a few cases. Cross-sections typically moved under twofold, but at worst by over 10⁵ (in Ge). By the later, fuller set of those repeats, about one in nine distances between the minima, and one in seven Huang–Rhys factors, moved by 10% or more. Searching 26 crossings in all coordinates changed their barriers by about 20% of their mean, and lowered 5 by over 0.1 eV. In a small cell, VASP's HSE06 repeated 172 sums of the two relaxation energies to 0.3% of their mean in the wider gaps, and to 0.5% in the narrower. In one more it ended in another electronic state, and was 55% higher. A barrier that rests on an extended curve is rough. Searching 61 defects again, with three times the random moves, found a lower state at 7 of their 183 stable charges (4%).", "definitions": "Q is the mass-weighted distance along the straight line from the higher charge's minimum (x = 0) to the lower's (x = 1). A charge's relaxation energy is its energy at the other's structure above its own minimum. Its phonon energy is from the cell's curvature along Q about that minimum, and its Huang–Rhys factor counts the phonons in its relaxation. A barrier on the curves is the least classical energy at which the two states meet, with the carrier at its band's edge. Tunnelling or a crossing off the line can make a real activation energy far lower, and a repulsive centre's field adds to it. Marcus's is (released − λ)²/4λ, for the mean relaxation energy λ, where the two are within twofold. A capture is inverted if it releases more than the final charge's relaxation energy. Light's energies are vertical ones, between the level and that band's edge. They're given where they lie in the gap and both charges keep the carrier on the defect, and don't show that it glows. A width is at half height, for a Gaussian. It takes one vibration along the line for all those in the cell, and so is narrower than they would give wherever soft and stiff ones both take part. A cross-section is for direct capture by many phonons alone, into one final structure, and is the coefficient over √(3kT/m), with the density-of-states mass. It leaves out capture through excited or hydrogen-like states, other vibrations, Auger capture and light, so a real one can be far larger. The carrier is taken to be in its band, though many oxides trap holes by themselves. A host's atom between the sites, with an empty site beside it, has sometimes just swung aside by about 1 Å, with its bonds whole. A small v is a vacancy.", "band_gap_eV": {"HSE06": 3.14, "DD-r²SCAN": 3.5, "HISS": 3.68, "r²SCAN": 2.61}, "level_above_valence_band_eV": {"HSE06": 1.03, "DD-r²SCAN": 1.07, "HISS": 1.27, "r²SCAN": 0.65}, "distance_between_the_minima_u½Å": {"HSE06": 1.16, "DD-r²SCAN": 1.14, "HISS": 1.4, "r²SCAN": 0.92}, "longest_move_of_an_atom_Å": {"HSE06": 0.15, "DD-r²SCAN": 0.15, "HISS": 0.17, "r²SCAN": 0.12}, "part_of_each_relaxation_energy_from_ions_beyond_the_cell_eV": 0.09, "states": [{"charge": 0, "net_spin_μB": 0, "structure_in_HSE06": "One B lies 0.30 Å from a 4-fold site of C, with 3 Si at 1.93 Å and 1 Ga at 2.38 Å. One Ga lies on a 4-fold site of Si, with 3 C at 1.95 Å and 1 B at 2.38 Å. Those two atoms are 2.38 Å apart.", "relaxation_energy_eV": {"HSE06": 0.42, "DD-r²SCAN": 0.41, "HISS": 0.53, "r²SCAN": 0.31}, "phonon_energy_meV": {"HSE06": 45, "DD-r²SCAN": 45, "HISS": 43, "r²SCAN": 46}, "Huang_Rhys_factor": {"HSE06": 8.2, "DD-r²SCAN": 7.9, "HISS": 11.0, "r²SCAN": 5.5}}, {"charge": -1, "net_spin_μB": 1, "structure_in_HSE06": "One B lies on a 4-fold site of C, with 3 Si at 1.91 Å and 1 Ga at 2.13 Å. One Ga lies on a 4-fold site of Si, with 3 C at 1.98 Å and 1 B at 2.13 Å. Those two atoms are 2.13 Å apart.", "relaxation_energy_eV": {"HSE06": 0.53, "DD-r²SCAN": 0.52, "HISS": 0.65, "r²SCAN": 0.4}, "phonon_energy_meV": {"HSE06": 55, "DD-r²SCAN": 56, "HISS": 53, "r²SCAN": 57}, "Huang_Rhys_factor": {"HSE06": 8.6, "DD-r²SCAN": 8.5, "HISS": 11.0, "r²SCAN": 6.1}}], "electron_capture": {"reaction": "B_C–Ga_Si(0) + e⁻ → B_C–Ga_Si(-1)", "centre": "neutral", "energy_released_eV": {"HSE06": 2.11, "DD-r²SCAN": 2.43, "HISS": 2.41, "r²SCAN": 1.96}, "Marcus's_barrier_eV": {"HSE06": 1.41, "DD-r²SCAN": 2.08, "HISS": 1.42, "r²SCAN": 1.83}, "emitted_light_eV": {"HSE06": 1.58, "DD-r²SCAN": 1.91, "HISS": 1.77, "r²SCAN": 1.56}, "its_width_at_0_K_eV": {"HSE06": 0.43, "DD-r²SCAN": 0.44, "HISS": 0.46, "r²SCAN": 0.4}, "absorbed_light_that_frees_the_carrier_eV": {"HSE06": 2.53, "DD-r²SCAN": 2.84, "HISS": 2.94, "r²SCAN": 2.27}, "doubts_on_the_cross_section": "In HSE06 the capture releases over three times its relaxation energy, where one vibration gives far too little, and other routes usually take over.", "direct_multiphonon_cross_section_at_300_K_cm²": {"HSE06": 1.3e-23, "DD-r²SCAN": "under 1e-24", "HISS": 1.3e-24, "r²SCAN": 6.5e-24}, "in_HSE06": {"coupling_eV_per_u½Å": 0.011, "coupling_taken_at": "B_C–Ga_Si(-1)", "Sommerfeld_factor_at_300_K": 1.0, "coefficient_at_300_K_cm³_per_s": 2.6e-16, "cross_section_cm²": {"150 K": 3.4e-24, "450 K": 8.2e-23}, "its_activation_energy_near_300_K_eV": 0.09}}, "hole_capture": {"reaction": "B_C–Ga_Si(-1) + h⁺ → B_C–Ga_Si(0)", "centre": "attractive", "energy_released_eV": {"HSE06": 1.03, "DD-r²SCAN": 1.07, "HISS": 1.27, "r²SCAN": 0.65}, "Marcus's_barrier_eV": {"HSE06": 0.16, "DD-r²SCAN": 0.2, "HISS": 0.2, "r²SCAN": 0.06}, "emitted_light_eV": {"HSE06": 0.61, "DD-r²SCAN": 0.66, "HISS": 0.74, "r²SCAN": 0.34}, "its_width_at_0_K_eV": {"HSE06": 0.36, "DD-r²SCAN": 0.36, "HISS": 0.39}, "absorbed_light_that_frees_the_carrier_eV": {"HSE06": 1.56, "DD-r²SCAN": 1.59, "HISS": 1.91, "r²SCAN": 1.04}, "doubts_on_the_cross_section": "An attractive centre often captures much faster through its hydrogen-like states. A value over 2.6e-14 cm² passes what s-wave scattering allows at 300 K, so it only shows that the capture is very fast.", "direct_multiphonon_cross_section_at_300_K_cm²": {"HSE06": 3.9e-15, "DD-r²SCAN": 1.6e-15, "HISS": 1.4e-15, "r²SCAN": 4e-14}, "its_range_among_the_hybrids_in_decades": 0.4, "in_HSE06": {"coupling_eV_per_u½Å": 0.07, "coupling_taken_at": "B_C–Ga_Si(0)", "Sommerfeld_factor_at_300_K": 13.0, "coefficient_at_300_K_cm³_per_s": 3.5e-08, "cross_section_cm²": {"150 K": 5.9e-15, "450 K": 3.8e-15}, "its_activation_energy_near_300_K_eV": -0.01}}, "agreement_between_methods": {"the_level_lies": {"in the gap's lower half": "HSE06, DD-r²SCAN, HISS and r²SCAN"}, "the_lower_barrier_on_the_curves_is": {"the hole's": "HSE06, DD-r²SCAN, HISS and r²SCAN"}, "the_electron's_capture_is": {"inverted": "HSE06, DD-r²SCAN, HISS and r²SCAN"}, "the_hole's_capture_is": {"inverted": "HSE06, DD-r²SCAN, HISS and r²SCAN"}, "range_of_λ_among_the_hybrids_as_percent_of_its_mean": 24}, "atoms_in_HSE06": {"orbital_that_takes_the_carrier": "By Löwdin's projections at x = 0.5 and one k-point, which can make like atoms differ, it has 39% on B1 (mostly p) and 15% on Ga1 (mostly p), and 4% on the half of the atoms that is furthest from the defect.", "bonds_and_near_distances_that_change_most_Å_from_0_to_-1": ["B1–Ga1 2.380 → 2.126", "C3–Ga1 1.949 → 1.983", "C1–Ga1 1.946 → 1.980", "C2–Ga1 1.947 → 1.980", "Si5–C1 1.885 → 1.855", "Si4–C2 1.885 → 1.854"], "columns": "atom | place at x = 0, in Å from the defect's middle | move to x = 1, in Å | moments at x = 0 and 1, in μB | Bader charges likewise", "nearest_atoms": ["Si1 | 1.64 -1.74 0.40 | -0.04 0.00 -0.03 | 0.00 0.05 | 2.73 2.71", "Si2 | -1.64 -1.74 0.39 | 0.04 0.00 -0.03 | 0.00 0.05 | 2.73 2.71", "Si3 | 0.00 -0.80 -2.30 | 0.00 -0.02 0.05 | 0.00 0.04 | 2.75 2.73", "C1 | 1.64 1.84 -0.35 | 0.00 0.03 0.01 | 0.00 0.04 | -2.57 -2.62", "C2 | -1.64 1.84 -0.35 | 0.00 0.02 0.01 | 0.00 0.04 | -2.57 -2.62", "C3 | 0.00 0.92 2.34 | 0.00 0.02 0.01 | 0.00 0.04 | -2.57 -2.62", "C4 | 1.55 -3.52 -0.30 | 0.01 0.00 0.00 | 0.00 0.04 | -2.79 -2.84", "Si4 | -1.56 3.60 0.33 | 0.00 -0.01 0.00 | 0.00 0.01 | 2.84 2.86", "Si5 | 1.56 3.60 0.33 | 0.00 0.00 0.00 | 0.00 0.01 | 2.84 2.85"]}, "curves_in_HSE06": {"columns": "x | Q in u½Å | the cell's energy in eV above its own minimum, of B_C–Ga_Si(0) | of B_C–Ga_Si(-1). Brackets mark a point that the curve leaves out, as one charge's electrons are changing their state there or before it, and a dash one that wasn't obtained.", "points": ["-2.79 | -3.25 | 2.597 | (4.936)", "-2.05 | -2.39 | 1.402 | 3.403", "-1.35 | -1.57 | 0.602 | 2.129", "-0.65 | -0.76 | 0.140 | 1.116", "0.00 | 0.00 | 0.000 | 0.437", "0.25 | 0.29 | 0.021 | 0.253", "0.50 | 0.58 | 0.083 | 0.116", "0.75 | 0.87 | 0.187 | 0.030", "1.00 | 1.16 | 0.336 | 0.000", "1.55 | 1.80 | 0.829 | 0.161", "2.04 | 2.37 | 1.511 | 0.636", "2.49 | 2.89 | (2.383) | 1.444", "2.91 | 3.39 | – | 2.562"]}, "host_crystal": {"primitive_cell_Å": ["3.0779 0.0000 0.0000", "-1.5390 2.6655 0.0000", "0.0000 0.0000 10.0772"], "supercell_matrix": [[0, 4, 0], [2, -1, -1], [-5, -2, 0]], "nearest_image_Å": 12.3, "means_over_directions_in_r²SCAN": {"optical_permittivity": 6.64, "static_permittivity": 10.0, "mean_longitudinal_optical_phonon_meV": 121}, "masses_of_one_band_and_valley_in_HSE06": {"electron": {"density_of_states": 0.35, "harmonic_mean": 0.34}, "hole": {"density_of_states": 1.6, "harmonic_mean": 0.68}}}, "run_times": ["HSE06 relaxation and search for lower electronic states in our DFT code, 3 runs (160 atoms): 20 to 29 s each on one H100.", "HSE06 in our DFT code: both charges' relaxations, the points of both curves, and the searches for lower electronic states (160 atoms): 207 s on one H100.", "HSE06 relaxation of the perfect supercell, and band edges in the primitive cell, in our DFT code (160 atoms): 12 s on one H200.", "HSE06 electron–phonon couplings with the band edges in our DFT code (160 atoms): 103 s on one H100.", "DD-r²SCAN in our DFT code: both charges' relaxations, the points of both curves, and the searches for lower electronic states (160 atoms): 278 s on one H100.", "DD-r²SCAN relaxation of the perfect supercell, and band edges in the primitive cell, in our DFT code (160 atoms): 15 s on one H100.", "HISS in our DFT code: both charges' relaxations, the points of both curves, and the searches for lower electronic states (160 atoms): 285 s on one H100.", "HISS relaxation of the perfect supercell, and band edges in the primitive cell, in our DFT code (160 atoms): 33 s on one H200.", "r²SCAN in our DFT code: both charges' relaxations, the points of both curves, and the searches for lower electronic states (160 atoms): 1,011 s on 32 vCPUs (Intel Xeon 6975P-C).", "r²SCAN relaxation of the perfect supercell, and band edges in the primitive cell, in our DFT code (160 atoms): 17 s on 32 vCPUs (AMD EPYC)."]}